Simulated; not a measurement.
{"formula": "CsPuBr6", "space_group": "R-3m", "property": "electric field gradients and quadrupole couplings", "method": {"name": "r²SCAN+U (U = 1 eV on Pu)", "program": "dft", "known_error": "In our tests on 74 crystals, none a known magnet or with a U, 83 quadrupole couplings lay typically 10% from the measured ones, but small ones can be far off, and in four salts with nearly degenerate d orbitals Fe's Mössbauer splittings were mostly 1.6 to 3 times too large."}, "notes": ["The gradients are for atoms at rest. Vzz is the tensor's principal value of largest size. A coupling is the size of eQVzz/h, for the isotope's tabulated quadrupole moment Q (Stone, IAEA, INDC(NDS)-0833, 2021).", "Spin–orbit coupling is left out, which can move the gradients at and beside Pu. In our tests it moved some heavy elements' by next to nothing, and Bi's in Bi₂Se₃ by over half.", "The remaining notes are on the crystal's structure and ground state.", "r²SCAN+U can choose the wrong magnetic order, or give one to a crystal that really has none."], "caution": "The crystal's structure or ground state is in some doubt; see the notes after the results.", "values": {"sites": {"Cs": {"Vzz_1e21_V_per_m2": -1.7, "asymmetry": 0.02, "isotope": "133Cs", "quadrupole_coupling_size_MHz": 0.141, "highest_NQR_line_MHz": 0.03}, "Pu": {"Vzz_1e21_V_per_m2": null}, "Br": {"Vzz_1e21_V_per_m2": 21.1, "asymmetry": 0.19, "Vzz_axis": "towards a neighbouring Pu", "isotope": "79Br", "quadrupole_coupling_size_MHz": 158, "highest_NQR_line_MHz": 79.4}}}, "structure": {"cell": {"a": 10.629, "c": 9.539}, "sites": [["Cs", "3a", 0, 0, 0], ["Pu", "3b", 0, 0, 0.5], ["Br", "18h", 0.1186, 0.8814, 0.665]], "relaxed_in": "r²SCAN+U (U = 1 eV on Pu)", "starting_structure": "a calculated one from the Alexandria database"}, "ground_state": {"method": "r²SCAN+U", "program": "dft", "energy_above_hull_meV_per_atom": 96, "magnetic_order": "antiferromagnetic"}, "notes_on_the_results": {"notes": ["In 10²¹ V/m², Vzz comes out as −0.56 (asymmetry 0.71) at Pu. That isn't given as a value, since the f shell may be partly filled, and this calculation can't be relied on for which of its orbitals are filled.", "By Löwdin's projections, Br's p orbital along the axis of Vzz holds 1.60 electrons, and the two across it 1.80 each on average. These counts move charge from anions to cations, so they compare only between sites with like neighbours, and to about 0.03 electron. In our tests an imbalance of under 0.2 electron followed the gradient poorly.", "The gradients are those of the magnetic state, whose order, uneven filling of the orbitals or slight distortion can give a site a gradient or an asymmetry that the structure's symmetry forbids. Where it makes a site's atoms differ, the largest is given. Vzz runs from +20.5 to +21.1 at Br. An NQR line leaves out the hyperfine field of that order, which would split it.", "The remaining notes are on the crystal's structure and ground state.", "The ground state's moments on plutonium are the spins alone, without the orbital moments that spin–orbit coupling brings. The real moments on plutonium, and their order, may be quite different, or they may vanish.", "In its magnetic order, a distortion strains the crystal by up to 0.2% and shifts atoms by up to 0.01 Å, which is averaged out in the structure that is given.", "The electrons with a U may settle in several states, and this is the lowest that a search found in this cell."]}, "run_times": {"this_property": ["r²SCAN+U single point with electric field gradients (16 atoms, 72 k-points, spin-polarised): 29 s on 16 vCPUs (Intel Xeon).", "r²SCAN+U single point (16 atoms, 72 k-points, spin-polarised): 35 s on 16 vCPUs (Intel Xeon).", "Together these used 17 vCPU-minutes."]}}